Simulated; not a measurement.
{"formula": "Cr2As", "space_group": "P4/nmm", "property": "surface energy and work function", "of": {"face": "(0 0 1)", "termination": "Cr, with As at 0.41 Å beneath it as cut"}, "method": {"name": "r²SCAN on a slab", "program": "dft", "known_error": "In our r²SCAN tests on four faces of Fe and Ni, work functions were 0.25 to 1.0 eV too low, and Fe's mean surface energy matched measurement; other magnets' are untested."}, "notes": ["The slab was started in the crystal's magnetic order, and no other was tried at the face.", "The surface stress is rough: in our test on one face of a metal, it went from 0.8 to 1.9 N/m with the mesh and the thickness.", "The moments are sizes, for each element's outermost atoms, however deep those lie. Each is within a sphere whose radius is about 0.4 of its atom's shortest bond, so a change in that bond at the face changes the value by that alone.", "The cut breaks 13.9 Cr–As (2.52 Å) bonds per nm², for the two new faces together.", "The slab is bare and stoichiometric. A learned potential (PET-OMat) chose its cut and starting positions, from which r²SCAN relaxed it. A reconstruction may have been missed, and no other thickness was tried.", "The remaining notes are on the crystal's structure and ground state.", "r²SCAN puts the magnetic metals Cr, Fe and Co too low in energy beside many of their compounds, so one that has been made can seem unstable, most of all where that element is among its competing phases.", "A non-collinear magnetic order, of which none was calculated, may be lower.", "r²SCAN can give a metal moments that are too large, or that the real one lacks, and can choose the wrong order.", "r²SCAN's large moments on Cr made several metals' volumes over 5% too large in our tests."], "caution": "The crystal's structure or ground state is in some doubt; see the notes after the results.", "values": {"surface_energy_J_per_m2": 0.83, "work_function_eV": 3.77, "tensile_surface_stress_averaged_over_directions_N_per_m": 0.9, "outer_atoms_move_out_from_slab_middle_A": {"Cr": -0.13}, "moment_within_spheres_of_topmost_atoms_μB": {"Cr": 3.63}, "their_moment_within_spheres_in_the_crystal_μB": {"Cr": 3.34}}, "structure": {"origin_choice": 2, "cell": {"a": 3.795, "c": 6.491}, "sites": [["Cr", "2a", 0.75, 0.25, 0], ["Cr", "2c", 0.25, 0.25, 0.3376], ["As", "2c", 0.25, 0.25, 0.7251]], "relaxed_in": "r²SCAN", "starting_structure": "a measured one from the Crystallography Open Database", "slab": {"atoms": 12, "thickness_A": 13.0, "surface_cell": {"a": 3.73, "b": 3.86, "gamma": 90.0}}}, "ground_state": {"method": "r²SCAN", "program": "dft", "energy_above_hull_meV_per_atom": 74, "magnetic_order": "antiferromagnetic"}, "notes_on_the_results": {"notes": ["The remaining notes are on the crystal's structure and ground state.", "Its volume ends 14% larger than in the measured structure from which it began, which is beyond the usual error.", "In its magnetic order, a distortion strains the crystal by up to 1.8% and shifts atoms by up to 0.03 Å, which is averaged out in the structure that is given."]}, "run_times": {"this_property": ["The learned potential PET-OMat, first guess at the structure, which DFT may not use (6 atoms): 9 s on 4 vCPUs (AMD EPYC).", "The learned potential PET-OMat, screening and relaxations of candidate slabs, 3 runs (at most 96 atoms): from 37 s (1 face) to 3.1 min (12 faces) on 16 vCPUs (AMD EPYC), summing to 4.9 min.", "r²SCAN relaxation in a fixed cell, 4 runs (spin-polarised, cell with vacuum): from 30 s (12 atoms, 100 k-points, 6 steps) to 4.4 min (48 atoms, 24 k-points, 7 steps) on 16 vCPUs (AMD EPYC), summing to 8.6 min.", "r²SCAN single point, 8 runs (spin-polarised): from 22 s (6 atoms, 2,295 k-points) to 4.5 min (48 atoms, 54 k-points, cell with vacuum) on 16 vCPUs (AMD EPYC), summing to 11 min.", "Together these used 6.5 vCPU-hours.", "These runs were for 4 cuts of its faces together."]}}